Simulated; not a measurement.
{"formula": "CuHgSeBr", "space_group": "Pmma", "property": "point defect", "of": {"defect": "interstitial Br"}, "method": {"name": "r²SCAN+rVV10 supercell at one k-point, searched from several starting structures in PBEsol, corrected for its size, and set against HSE06's band edges", "program": "VASP 6.6.1, with our DFT code for the band edges and the permittivity, and pydefect 0.10.1 for the correction"}, "notes": ["Charges from +1 to −1 were calculated, in a supercell of 48 atoms whose images lie 9.6 Å apart. There, at one mean-value k-point, away from Γ, VASP relaxed nine defect structures with PBEsol, and then, with r²SCAN+rVV10, the best at each charge that the defect held. A relaxation stops, often at its first step in the second functional, once it is predicted to gain under 4 meV more in the first or 8 meV in the second, and that gain is counted. One that runs out of steps may have up to 50 meV left. The size correction (after Kumagai and Oba) uses a static permittivity of 9.1 to 13.5 by axis.", "By these energies the crystal can't form from Br₂ at 1000 K and 1 bar (−1.08 eV for Br), so, of the growths that its competing phases allow, the one that needs the least of that gas is taken, whether or not it is the best. These energies put the crystal 23 meV per atom above its competing phases of other formulas, which is within the functional's error, so it is taken as level with them, which narrows the chemical potentials' range or fixes them. From its element at 0 K, whatever else that would form, it costs 0.69 eV less.", "Each charge's spin was chosen at a k-point that splits degenerate levels, and in PBEsol unless another came close there, so a higher one may be the true one. Only its likeliest places were calculated, so a lower one may have been missed. Only the nearest neighbours are listed, so longer bonds may be left out.", "The remaining notes are on the crystal's structure and ground state.", "r²SCAN binds monovalent Cu in halides too weakly against divalent Cu and the metal, by 0.3 to 0.5 eV for each Cu atom in our tests against measurement. So it makes the real CuCl, CuBr and CuI unstable, and halides with less Cu too stable.", "r²SCAN+rVV10 puts Cu's and Ag's filled d levels too high, so such a compound's gap is typically 0.6 to 1.1 eV too narrow, and can close."], "caution": "Some of these results are doubtful; see the notes after them.", "values": {"host_band_gap_eV": 1.82, "stable_charges": null, "transition_levels": [{"charges": "+1/0", "above_valence_band_eV": null, "below_conduction_band_eV": null}, {"charges": "0/-1", "above_valence_band_eV": null, "below_conduction_band_eV": null}], "formation_energy_with_fermi_level_at_valence_band_top_eV": {"+1": null, "0": null, "-1": 3.12}, "formation_energy_with_fermi_level_in_mid_gap_eV": null, "growth_for_these_energies": {"chemical_potentials_from_elements_at_0_K_eV": {"Br": -0.69}, "in_equilibrium_with": ["the phases into which the crystal would decompose, in its place", "solid Cu₃Br₄ from OQMD", "solid HgBr from the Materials Project", "solid Cu₃Se₂ from the Materials Project", "solid Hg₃Se₂Br₂ from the Materials Project"]}, "unpaired_electrons": {"+1": 0, "0": 1, "-1": 0}}, "structure": {"cell": {"a": 9.883, "b": 4.264, "c": 9.631}, "sites": [["Cu", "4i", 0.1109, 0, 0.279], ["Hg", "2b", 0, 0.5, 0], ["Hg", "2f", 0.25, 0.5, 0.7152], ["Se", "4j", -0.004, 0.5, 0.7399], ["Br", "2e", 0.25, 0, 0.0486], ["Br", "2e", 0.25, 0, 0.4878]], "relaxed_in": "r²SCAN+rVV10", "starting_structure": "a measured one from the Crystallography Open Database"}, "ground_state": {"method": "r²SCAN+rVV10", "program": "our DFT code", "energy_above_hull_meV_per_atom": 23, "magnetic_order": "none"}, "notes_on_the_results": {"notes": ["Aligned by the mean electrostatic potential, HSE06's valence-band top lies 0.74 eV below r²SCAN+rVV10's, and its conduction-band bottom 0.21 eV above r²SCAN+rVV10's, whose gap is 0.86 eV with the supercell's settings. These values leave out spin–orbit coupling, which hardly changes the ground state's gap. Unless it is said below, a deep level stays put while those edges move, so its depth changes by that edge's shift.", "At a charge of −1, it has 2 Cu at 2.45 to 2.51 Å, and 2 Br atoms have moved 0.7 to 0.8 Å away from it. At a charge of 0, with one unpaired electron and 43% of the atoms' spin on one Cu and one Br, it has 1 Cu at 2.42 Å, and one Br atom has moved 0.9 Å away from it. At a charge of +1, it has 1 Cu at 2.40 Å and 1 Br at 2.81 Å, and one Br atom has moved 0.8 Å away from it.", "The following capture's numbers are only for information, and aren't settled, since the energy of one of its two charges isn't. At a charge of −1 the defect can capture a hole from the valence-band top, which frees 1.57 eV. The atoms then rearrange, by 50.8 amu^½ Å in mass-weighted distance, and give 0.33 eV to phonons, so the emission peaks at 1.24 eV. Of that relaxation, 0.08 eV is the correction for the cell's size, mostly for the ions' polarisation beyond it. The motion and its forces are only those within the cell. An atom moves by 1.5 Å or more, so that distance is too long if a like site lies nearer. By the forces that set off that motion, the phonons' mean energy is 8 meV, and so the Huang–Rhys factor is 41. That makes the band 0.12 eV wide at half its height in the cold, and 0.31 eV at 300 K. The two states' parabolas cross 1.2 eV up, which is the classical barrier to capture without light. Any error in HSE06's gap passes into these energies. One pair of parabolas doesn't describe so long a move, so the phonons' energy, the Huang–Rhys factor and the barrier can't be trusted. In our tests in GaN, this method's emission peaks were 0.15 to 0.9 eV too low.", "This method gives each carrier all of its band edge's move from r²SCAN to HSE06, or none of it, though a carrier may really take a part. Carriers that several atoms near the defect share are given none, which may leave the calculated state too low at a charge of +1 and 0. So the energy at a charge of +1 or 0 turns on that, and isn't settled. That leaves the list of stable charges, the formation energy in mid-gap and the levels (+1/0) and (0/−1) unsettled.", "These numbers aren't settled, and are only for information. The charges that came out stable are +1, 0 and −1. With the Fermi level at the valence-band top, the formation energy came out at 0.75 eV at a charge of +1 and 1.56 eV at 0. Counted from the valence-band top, the runs put the level (+1/0) at 0.81 eV and the level (0/−1) at 1.57 eV. In mid-gap the formation energy came out at 1.56 eV."], "on_the_method": {"known_error": "This sort of defect wasn't checked systematically, but donors' levels deeper than 0.1 eV were 0.4 eV from measured ones on average, and anion vacancies' 0.6 eV; formation energies were 0.5 eV off for Schottky and Frenkel pairs, nearly all in halides, and a like calculation of neutral oxygen vacancies was 0.8 eV off."}}, "run_times": {"this_property": ["Our DFT code, r²SCAN single point, 2 runs (16 atoms): 16 s (24 k-points) and 31 s (108 k-points) on 4 vCPUs (AMD EPYC).", "Our DFT code, r²SCAN single point with band energies (16 atoms, 72 k-points, bands at 81 k-points): 34 s on 16 vCPUs (AMD EPYC).", "Our DFT code, r²SCAN single point with band energies (16 atoms, 72 k-points, bands at 4 k-points): 26 s on 4 vCPUs (AMD EPYC).", "Our DFT code, HSE06 single point with band energies (16 atoms, 63 k-points, bands at 2 k-points): 2.1 min on 32 vCPUs (AMD EPYC).", "Our DFT code, r²SCAN single point with band energies (16 atoms, 63 k-points, bands at 4 k-points): 15 s on 4 vCPUs (AMD EPYC).", "Our DFT code, r²SCAN DFPT Γ-point phonons, permittivity and Born charges with their ground state (16 atoms, 72 k-points, further k-points of its own for the field's response): 3.1 min on 16 vCPUs (AMD EPYC).", "pydefect, finite-size charge corrections, 16 runs: 2 to 3 s each on 4 vCPUs (AMD EPYC), summing to 38 s.", "Its runs, timed or not, include those on the perfect crystal, and any on an element, but not those behind its hull of competing phases."]}}